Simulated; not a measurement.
{"property": "core-level binding energies and their shifts (XPS)", "surface": "amorphous HfO₂ with 6.7 OH per nm²", "species": "triazole (1,2,4-triazole), adsorbed whole. 1 of its N is bonded to 1 Hf of the surface.", "structure_from": "r²SCAN+rVV10 in our DFT code relaxed it, after a search with a learned potential. It's the lowest structure found in which the adsorbate stays whole, and its reactions, which may lead lower, weren't searched for. In that functional it lies at -1.51 eV from the clean slab and the free adsorbate.", "series": ["Core levels after adsorption of aromatic rings on amorphous HfO₂ with 6.7 OH per nm², changing the ring", "Core levels after adsorption of triazole on hydroxylated amorphous oxides, changing the oxide"], "slab": "The slab was cut from a glass that the learned potential PET-MAD-S 1.6 quenched from the melt, and that r²SCAN+rVV10 relaxed to zero stress. Its lower part is held, and carries three split water molecules. That potential placed the water, and annealed the slab, and r²SCAN+rVV10 then chose among several forms. Here its cell has 63 O, 28 Hf, 17 H, 2 C and 3 N in all, on 1.19 nm², which makes 0.84 of the added species per nm². This is one patch of 1.2 nm² of one glass, whose sites differ from each other and from other patches'.", "definition": "A binding energy is the energy that takes one electron out of that atom's core shell, with the other electrons relaxed and the nuclei held, as in the main line of an X-ray photoelectron spectrum (XPS). It counts from the clean face's vacuum level, with the substrate's own lines held where they are on the clean face, as spectra are aligned in practice. A measured spectrum counts from the sample's Fermi level, and so lies several eV lower, so it's the distances between the lines here, the substrate's included, that compare with one. A shift is this line less the other, so that a positive one is a higher binding energy. Its initial-state part is the change in the depth of the shell's Kohn–Sham level without a hole, and its final-state part is the rest, which is negative where the hole is better screened. Satellites, multiplets and vibrations are left out.", "method": "Plane-wave PAW DFT in VASP 6.6.1, in r²SCAN, HSE06 and PBEsol, all on that one structure, with a cutoff of 450 eV, real-space projectors, Gaussian smearing of 0.05 eV, the Γ point, and the Coulomb kernel cut off across the vacuum. The PAW files are O, Hf_sv_GW, H, C and N_GW. Each energy is the difference of two self-consistent total energies, with and without the hole (ΔSCF). The hole is spherical and has no spin, and the rest of the core is frozen. The runs have no spin. The electron leaves the slab. Our own classical correction turns the thin slab, with a hole in every cell, into a thick solid with one hole. It treats the hole as a charge in a layered dielectric (after Komsa and Pasquarello, Phys. Rev. Lett. 110, 095505, 2013), whose permittivity is the slab's own answer to a field in r²SCAN. With a hole the bands' fillings are held, with few or no empty bands, so VASP's warnings of too few bands and of their order are expected. The energy is minimised until a step gains under 3 meV, or for at most 16 steps (twice, if those still gain over 30), in PBEsol from the ground state's orbitals, and then in each other functional from the last one's. That aims at the state which grows out of the ground state, though where the hole pulls an empty level down, electrons can drift into it. Charges are Bader's, from critic2, and count the hole's own. They're only a rough guide to a shift, since a hole makes its atom's basin swell, and the border between two atoms of one element moves easily. So a species' gain of Bader electrons overstates what the hole draws from the slab, most of all where its atom is bonded to the surface. A bond here is a distance within about 0.4 Å of the sum of two covalent radii.", "scale": "The calculation gives only differences, so each functional is made to match one measured line of each element, which no shift depends on: N 1s at 405.52 eV in NH3 gas (as given by Jana and Herbert, 2023); C 1s at 290.84 eV in CH4 gas (as given by Wang and Chong, 2025); Hf 4f7/2 at 14.2 eV from the Fermi level in hafnium (as given by the X-Ray Data Booklet), with HSE06 made to match r²SCAN on HfCl4 gas instead; O 1s at 539.9 eV in H2O gas (as given by Ozaki et al., 2016). ", "known_errors": "Our lab check was on OH, water and small molecules on oxides, half of them on TiO₂. r²SCAN missed 14 measured shifts between two lines of one element in one sample by 0.30 eV on average, or 11% of their mean size (HSE06 by 0.31 eV and PBEsol by 0.29 eV), and by 1.1 at most, and had the right sign in 14 of the 14 of 0.2 eV or more. It missed 4 distances between lines of unlike elements by 0.34 eV on average, or 0.16% (HSE06 by 0.26 eV and PBEsol by 0.53 eV), and by 0.5 at most. That met our own marks. It had no case like this one, with such a species on this sort of substrate, so these values' errors may be larger. A transition metal's own line in a compound is less sure: r²SCAN missed 6 measured shifts of Ti, Cr, Fe and Co between gases by 0.45 eV on average, or 18% (HSE06 by 0.30 eV). The scale of Hf is set in a metallic crystal, and carries over to other materials less well. On such scales r²SCAN's binding energies of gases were off from measurements by -0.1 to +0.1 eV for Sn, -1.2 to -0.3 eV for Ti, -1.1 to -0.3 eV for Cr, +0.3 to +0.4 eV for Fe and +0.2 to +0.9 eV for Co (at most 0.3%), and no other element was tested. A distance between such a line and another element's has that error too, and shifts between like compounds should be surer. On the molecules by which we chose the PAW files, r²SCAN's shifts differed on average from those of all-electron PySCF, whose whole core relaxes, by 0.04 eV for N (1%; 8 molecules; 0.02 eV in the final-state part alone), 0.05 eV for C (1%; 10 molecules; 0.03 eV in the final-state part alone), 0.04 eV for Hf (2%; 3 molecules; 0.25 eV in the final-state part alone) and 0.03 eV for O (2%; 8 molecules; 0.05 eV in the final-state part alone). In tests on a few insulators and semiconductors, a line moved by 0.03 eV on average and 0.16 at most with the holes twice as far apart, at the same coverage (21 holes, in PBEsol); by 0.03 eV on average and 0.10 at most with a thicker slab (9 holes, in PBEsol); by 0.01 eV on average and 0.08 at most with a finer k-mesh (15 holes, in PBEsol); by 0.03 eV on average and 0.13 at most with a cutoff of 600 eV and exact projectors (9 holes, in r²SCAN). Between our thin slabs of one compound, the distance of the substrate's own lines from each other varies by up to about 0.4 eV (0.7 in SrTiO₃). No shift of a surface species from a free molecule was checked against measurements, and such a one also has the error of the face's vacuum level. The lines are for this coverage, and include the field of the species in the other cells. In three PBEsol tests outside metals, a quarter of the coverage moved a line by 0.14 to 0.37 eV, or 14 to 27% of the species' change to the vacuum level. A line also depends on its structure: bonds 0.02 Å shorter moved one molecule's Hf 4f by 0.22 eV.", "substrate": {"about": "Its own lines are of a hole on one atom near the clean slab's middle, which is only 6 Å under its outermost atoms, moved by their initial-state shifts to the mean of that element's atoms there.", "binding_energy_eV": {"Hf 4f7/2": {"r²SCAN": 20.53, "HSE06": 20.5, "PBEsol": 20.19}, "O 1s": {"r²SCAN": 534.35, "HSE06": 534.35, "PBEsol": 534.51}}, "standard_deviation_of_those_atoms'_levels_in_r²SCAN_eV": {"Hf": 0.2, "O": 0.3}, "electronic_permittivity_in_the_slab's_middle_in_r²SCAN": 4.4, "change_of_the_vacuum_level_from_the_clean_face's_in_r²SCAN_eV": -0.13}, "lines": [{"line": "N 1s", "atom": "N1", "which_is": "N in triazole, bonded to C and N, and to Hf of the surface", "atoms_like_it_with_itself": 1, "bond_lengths_ang": {"C": [1.33], "N": [1.35], "surface Hf": [2.46]}, "height_over_the_clean_face's_outermost_heavy_atom_ang": -1.5, "binding_energy_eV": {"r²SCAN": 405.15, "HSE06": 405.23, "PBEsol": 405.17}, "shifts": [{"from": "free triazole's N bonded to C and N", "eV": {"r²SCAN": -0.64, "HSE06": -0.65, "PBEsol": -0.74}, "initial-state_part_in_r²SCAN_eV": 0.89, "final-state_part_in_r²SCAN_eV": -1.53}], "in_r²SCAN": {"bader_charge_without_and_with_the_hole_e": [-0.79, -0.79], "species'_gain_of_bader_electrons_with_the_hole": 0.16, "correction_for_the_hole's_images_already_included_eV": 2.65}}, {"line": "C 1s", "atom": "C2", "which_is": "C in triazole, bonded to H and 2 N", "atoms_like_it_with_itself": 1, "bond_lengths_ang": {"H": [1.08], "N": [1.33, 1.35]}, "height_over_the_clean_face's_outermost_heavy_atom_ang": -1.0, "doubt": "Its energy was slow to settle, probably as electrons drifted into a level that the hole pulls down. So every functional's value may include some or all of that transfer, and a measured line may be split, or lie higher. ", "binding_energy_eV": {"r²SCAN": 291.26, "HSE06": 291.41, "PBEsol": 291.17}, "shifts": [{"from": "free triazole's C bonded to H and 2 N (the one at 292.12 eV in r²SCAN, 1.32 and 1.36 Å from its heavy neighbours)", "eV": {"r²SCAN": -0.86, "HSE06": -0.79, "PBEsol": -0.98}, "initial-state_part_in_r²SCAN_eV": 0.63, "final-state_part_in_r²SCAN_eV": -1.49}], "in_r²SCAN": {"bader_charge_without_and_with_the_hole_e": [1.07, -0.21], "species'_gain_of_bader_electrons_with_the_hole": 0.18, "correction_for_the_hole's_images_already_included_eV": 2.65}}, {"line": "C 1s", "atom": "C3", "which_is": "C in triazole, bonded to H and 2 N", "atoms_like_it_with_itself": 1, "bond_lengths_ang": {"H": [1.08], "N": [1.33, 1.34]}, "height_over_the_clean_face's_outermost_heavy_atom_ang": -0.6, "doubt": "Its energy was slow to settle, probably as electrons drifted into a level that the hole pulls down. So every functional's value may include some or all of that transfer, and a measured line may be split, or lie higher. ", "binding_energy_eV": {"r²SCAN": 291.78, "HSE06": 291.95, "PBEsol": 291.67}, "shifts": [{"from": "free triazole's C bonded to H and 2 N (the one at 292.76 eV in r²SCAN, 1.32 and 1.34 Å from its heavy neighbours)", "eV": {"r²SCAN": -0.98, "HSE06": -0.92, "PBEsol": -1.1}, "initial-state_part_in_r²SCAN_eV": 0.45, "final-state_part_in_r²SCAN_eV": -1.43}], "in_r²SCAN": {"bader_charge_without_and_with_the_hole_e": [1.07, -0.21], "species'_gain_of_bader_electrons_with_the_hole": 0.17, "correction_for_the_hole's_images_already_included_eV": 2.67}}, {"line": "N 1s", "atom": "N4", "which_is": "N in triazole, bonded to H, C and N", "atoms_like_it_with_itself": 1, "bond_lengths_ang": {"H": [1.02], "C": [1.34], "N": [1.35]}, "height_over_the_clean_face's_outermost_heavy_atom_ang": -1.2, "binding_energy_eV": {"r²SCAN": 406.42, "HSE06": 406.5, "PBEsol": 406.36}, "shifts": [{"from": "free triazole's N bonded to H, C and N", "eV": {"r²SCAN": -1.22, "HSE06": -1.18, "PBEsol": -1.35}, "initial-state_part_in_r²SCAN_eV": 0.28, "final-state_part_in_r²SCAN_eV": -1.5}], "in_r²SCAN": {"bader_charge_without_and_with_the_hole_e": [-0.9, -1.05], "species'_gain_of_bader_electrons_with_the_hole": 0.16, "correction_for_the_hole's_images_already_included_eV": 2.65}}, {"line": "N 1s", "atom": "N5", "which_is": "N in triazole, bonded to 2 C", "atoms_like_it_with_itself": 1, "bond_lengths_ang": {"C": [1.33, 1.35]}, "height_over_the_clean_face's_outermost_heavy_atom_ang": -0.4, "binding_energy_eV": {"r²SCAN": 404.19, "HSE06": 404.27, "PBEsol": 404.18}, "shifts": [{"from": "free triazole's N bonded to 2 C", "eV": {"r²SCAN": -0.82, "HSE06": -0.78, "PBEsol": -0.93}, "initial-state_part_in_r²SCAN_eV": 0.56, "final-state_part_in_r²SCAN_eV": -1.38}], "in_r²SCAN": {"bader_charge_without_and_with_the_hole_e": [-1.26, -1.12], "species'_gain_of_bader_electrons_with_the_hole": 0.14, "correction_for_the_hole's_images_already_included_eV": 2.7}}, {"line": "Hf 4f7/2", "atom": "Hf6", "which_is": "surface Hf bonded to 6 O, and to N of the species", "atoms_like_it_with_itself": 1, "bond_lengths_ang": {"O": [2.01, 2.07, 2.07, 2.11, 2.23, 2.28], "species N": [2.46]}, "height_over_the_clean_face's_outermost_heavy_atom_ang": -3.3, "binding_energy_eV": {"r²SCAN": 20.82, "HSE06": 20.8, "PBEsol": 20.46}, "shifts": [{"from": "the substrate's own line", "eV": {"r²SCAN": 0.29, "HSE06": 0.31, "PBEsol": 0.27}, "initial-state_part_in_r²SCAN_eV": 0.2, "final-state_part_in_r²SCAN_eV": 0.09}], "in_r²SCAN": {"bader_charge_without_and_with_the_hole_e": [2.63, 2.77], "correction_for_the_hole's_images_already_included_eV": 2.37}}], "agreement_of_the_functionals": {"shifts_whose_sign_they_agree_on": 6, "shifts_whose_sign_they_disagree_on": 0, "their_mean_span": "0.14 eV, or 17% of the shifts' mean size"}, "clean_face's_top_atoms'_binding_energies_in_r²SCAN_eV": ["Hf bonded to 6 O, 3.3 Å deep: 20.79", "Hf bonded to 7 O, 3.3 Å deep: 20.74"], "structure": {"about": "In Å, with z along the outward normal. The atoms with lines are numbered, and the rest of the species and the slab's nearest atoms follow.", "cell_ang": [[11.045, 0.0, 0.0], [-0.301, 10.819, 0.0], [0.0, 0.0, 24.0]], "atoms": ["N1 0.00 0.00 0.00", "C2 1.23 0.11 0.49", "C3 0.35 1.98 0.87", "N4 -0.55 1.20 0.27", "N5 1.49 1.32 1.04", "Hf6 -0.88 -1.47 -1.77", "H 1.94 -0.70 0.42", "H 0.16 3.00 1.16", "H -1.47 1.42 -0.11", "O -1.85 -1.99 -3.45", "O 0.02 0.06 -2.84", "O 1.13 -1.95 -1.64", "O -2.40 -1.81 -0.36", "O -2.25 0.29 -1.85", "O -0.58 -3.70 -2.14", "O -3.73 1.17 0.59", "H -7.17 2.26 0.72", "H -2.53 -2.74 -0.10", "O -2.90 3.60 -1.12", "O -0.53 3.05 -2.20", "H -3.78 1.09 1.54", "O 3.77 -0.42 -1.93", "H -2.99 3.17 -2.06", "Hf -3.92 -0.31 -0.95", "Hf 1.96 -0.58 -3.04", "H -6.02 -1.76 0.44", "O -6.43 1.88 0.22", "Hf -1.33 1.49 -3.42", "Hf -1.16 -3.74 -4.24", "O 0.94 -5.64 -1.37", "O -8.06 3.40 -1.20", "H -3.23 3.49 2.00", "Hf 1.63 -3.88 -2.26"]}, "run_times": ["the ground state of a slab in VASP, in PBEsol and then r²SCAN and then HSE06, with its answer to a field (113 atoms): 3,048 s on 16 vCPUs (AMD EPYC).", "a core hole of a slab in VASP, in PBEsol and then r²SCAN and then HSE06, 6 runs (113 atoms): 1,290 to 2,150 s each on 16 vCPUs (AMD EPYC)."]}